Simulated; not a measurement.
{"formula": "Hf3V8In", "space_group": "R3m", "property": "orbital make-up of the electronic states", "method": {"name": "r²SCAN, with Löwdin's projections of the states", "program": "our DFT code", "known_error": "In our tests on 61 crystals, our DFT code and VASP agreed within 0.05 eV on a centre and 1 point on a share nine times in ten, but another choice of orbitals often changes a share by 10 to 60% of itself, and typically moves a centre by 0.1 eV, or by 0.3 for an early metal's d and 0.7 for a metal's p."}, "notes": ["Our DFT code projects the states on free atoms' orbitals, made orthogonal by Löwdin's method, and our own script averages over energy, so counts and shares are approximate.", "A shell's centre is the mean energy of the middle 80% of its filled states, over all its element's atoms, and its marks are the means around their 10% and 90% points. Its count includes its share of the bonds, so a formally empty shell has one too.", "Energies are from the Fermi level, and states are counted down to −17 eV. A shell may have gaps between its marks, so its centre is a mean and needn't be a level. Weight in a distant band can pull a mark far out, and the centre too.", "Densities of states are of both spins, and are converged to about 5%, except beside narrow peaks and in dips. Those at the Fermi level are averaged over about 0.1 eV, so beside a steep edge they take in its tail.", "The rest of the states lies in shells that aren't named, such as most elements' outer s, or in no orbital, as between the atoms. Most metals' empty p shells aren't projected on, so their neighbours' counts and shares take in part of that weight.", "These states are calculated without spin–orbit coupling, which would split Hf 5d and In 5p.", "The remaining notes are on the crystal's structure and ground state.", "r²SCAN can give a metal moments that are too large, or that the real one lacks, and can choose the wrong order."], "caution": "The crystal's structure or ground state is in some doubt; see the notes after the results.", "values": {"filled_shells": {"Hf 5d": {"electrons_per_atom": 3.1, "centre_eV": -1.45, "lower_mark_eV": -3.3, "upper_mark_eV": -0.3}, "V 3d": {"electrons_per_atom": 4.0, "centre_eV": -1.26, "lower_mark_eV": -2.8, "upper_mark_eV": -0.3}, "In 5s": {"electrons_per_atom": 1.2, "centre_eV": -6.44, "lower_mark_eV": -7.6, "upper_mark_eV": -3.4}, "In 5p": {"electrons_per_atom": 2.8, "centre_eV": -2.74, "lower_mark_eV": -4.7, "upper_mark_eV": -0.8}}, "states_at_the_fermi_level_per_eV_per_atom": 0.93, "mean_states_per_eV_per_atom_in_ranges_from_the_fermi_level": {"−1.5 to 0 eV": 1.58, "−0.3 to 0 eV": 1.22, "0 to 0.3 eV": 0.83, "0 to 1.5 eV": 0.78}, "shares_at_the_fermi_level_percent": {"V 3d": 65, "Hf 5d": 22, "In 5p": 1, "the rest": 12}, "states_at_the_fermi_level_per_eV_per_atom_of_its_element": {"Hf 5d": 0.82, "V 3d": 0.91, "In 5s": 0.017, "In 5p": 0.17}}, "structure": {"cell": {"a": 5.213, "c": 25.399}, "sites": [["Hf", "3a", 0, 0, 0], ["Hf", "3a", 0, 0, 0.1231], ["Hf", "3a", 0, 0, 0.4978], ["V", "3a", 0, 0, 0.3127], ["V", "3a", 0, 0, 0.8091], ["V", "9b", 0.1619, 0.8381, 0.3954], ["V", "9b", 0.1654, 0.8346, 0.8926], ["In", "3a", 0, 0, 0.6238]], "relaxed_in": "r²SCAN", "starting_structure": "a calculated one from the Alexandria database"}, "ground_state": {"method": "r²SCAN", "program": "our DFT code", "energy_above_hull_meV_per_atom": 52, "magnetic_order": "ferrimagnetic"}, "notes_on_the_results": {"notes": ["Within 1.5 eV of the Fermi level the density of states, per eV and atom and averaged over about 0.1 eV, is highest (2.13) at −0.85 eV. It stays above half of that from −1.48 to −0.08 eV. Within 1.5 eV of the Fermi level it is lowest (0.53) at +0.95 eV.", "The remaining notes are on the crystal's structure and ground state.", "In its magnetic order, a distortion shifts atoms by up to 0.04 Å, which is averaged out in the structure that is given."]}, "run_times": {"this_property": ["Our DFT code, r²SCAN single point with density of states (12 atoms, 8×8×8 k-mesh, 15×15×15 k-mesh for the density of states, spin-polarised): 16 min on 16 vCPUs (Intel Xeon)."]}}